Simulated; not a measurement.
{"formula": "NaMnAs", "space_group": "P4/nmm", "property": "lattice thermal conductivity", "of": {"temperature_K": 600}, "method": {"name": "the phonons' Boltzmann equation with three-phonon, four-phonon and isotope scattering but none by spins, and wave-like tunnelling between branches, on forces from r²SCAN", "program": "The DFT code, phono3py 4.13 and FourPhonon 1.3, with our own scripts for the force constants", "known_error": "In our test of r²SCAN near 300 K on 44 crystals that are bonded in three dimensions, it lay typically 13% above single crystals' measured values and 50% above polycrystals', and one in ten was off by a factor of 2. None of those was a metal or a magnet, or held hydrogen."}, "notes": ["The conductivity is a mean over directions, for the perfect lattice as it is at 0 K, whether or not that survives to this temperature.", "The force constants were fitted to the forces in 108 randomly displaced supercells, with Born charges found by perturbation theory with PBEsol+U, on the crystal as relaxed in that, with a U of 3.9 eV on Mn.", "The forces are those of the antiferromagnetic state that was calculated, at 0 K. Heat that the spins carry is left out, and so is their scattering of phonons. That scattering would lower the lattice's part, above all where the spins are disordered. In our test at 300 K, MnF₂, MnO and MnTe, and NiO and Fe₂O₃ with a U, came out at 0.7 to 1.4 times their measured conductivities, but Cr₂O₃ at 3.4 times.", "The strongest bonds set the cubic forces' share, which says little of a loosely held atom.", "The carriers' medians are weighted by the heat that each mode carries, and that of the free path needn't be the product of the other two. These medians follow whichever modes still carry the heat, so more scattering can raise them.", "The carriers' speed along a direction is only its part that way, and the figures that name no direction are of the mean.", "Branches are counted from the lowest at each wavevector.", "The phonons' mesh has 2,025 wavevectors, and a listed mode's share of the heat is that of all its equivalent wavevectors together. The modes nearest Γ also stand for the longer waves that the mesh misses, so their shares, and those of the lowest frequencies, depend on the mesh. The four-phonon rates are sampled at random, so the lifetime and share of a mode that is scattered mostly that way can be far off.", "Tunnelling between branches is in the conductivity, and is left out of the shares of the heat and of the medians.", "The heat capacity and the diffusivity too are the vibrations' alone.", "Wavevectors q are in the reciprocal axes of the conventional cell.", "The remaining notes are on the crystal's structure and ground state.", "r²SCAN can choose the wrong magnetic order, or give one to a crystal that really has none."], "caution": "Some of these results are doubtful; see the notes after them.", "structure": {"origin_choice": 2, "cell": {"a": 4.178, "c": 7.042}, "sites": [["Na", "2c", 0.25, 0.25, 0.3561], ["Mn", "2a", 0.75, 0.25, 0], ["As", "2c", 0.25, 0.25, 0.7877]], "relaxed_in": "r²SCAN", "starting_structure": "a measured one from the Crystallography Open Database"}, "values": {"conductivity_W_per_m_K": 2.1, "conductivity_by_axis_W_per_m_K": {"a": 2.5, "b": 2.5, "c": 1.2}, "isotopically_pure_conductivity_W_per_m_K": 2.1, "conductivity_in_100_nm_grains_W_per_m_K": 1.7, "conductivity_by_axis_within_one_100_nm_grain_W_per_m_K": {"a": 2.2, "b": 2.2, "c": 0.91}, "frequency_below_which_heat_is_carried_in_100_nm_grains_cm-1": {"50%": 69, "90%": 155}, "percent_of_heat_by_the_lowest_three_branches_in_100_nm_grains": 79, "lattice_thermal_diffusivity_mm2_per_s": 1.0, "isochoric_heat_capacity_MJ_per_m3_K": 2.0, "heat_carriers": {"median_free_path_nm": 9.6, "median_speed_km_per_s": 2.3, "median_lifetime_ps": 3.9, "percent_of_heat_capacity_that_carries_half_the_heat": 2.2}, "heat_carriers_along_the_best_direction": {"median_speed_km_per_s": 1.7, "median_lifetime_ps": 3.8, "percent_of_heat_capacity_that_carries_half_the_heat": 1.6}, "heat_carriers_along_the_worst_direction": {"median_speed_km_per_s": 1.5, "median_lifetime_ps": 5.7, "percent_of_heat_capacity_that_carries_half_the_heat": 0.4}, "frequency_below_which_heat_is_carried_cm-1": {"50%": 61, "90%": 149}, "percent_of_heat_by_frequency_cm-1": {"0 to 20": 9, "20 to 40": 21, "40 to 60": 19, "60 to 80": 18, "80 to 100": 14, "100 to 120": 6, "120 to 140": 2, "140 to 160": 4, "160 to 180": 3, "over 180": 5}, "percent_of_heat_by_branch": {"1": 24, "2": 30, "3": 29, "4": 3, "5": 2, "6": 1, "7 to 18": 12}, "modes_that_carry_the_most_heat": [{"branch": 3, "at": "q = (1/15, 0, 0)", "equivalent_wavevectors": 4, "frequency_cm-1": 25, "speed_km_per_s": 4.6, "lifetime_ps": 24, "percent_of_heat": 3.3}, {"branch": 2, "at": "q = (1/15, 0, 1/9)", "equivalent_wavevectors": 8, "frequency_cm-1": 20, "speed_km_per_s": 2.6, "lifetime_ps": 30, "percent_of_heat": 2.2}, {"branch": 1, "at": "q = (1/15, 0, 0)", "equivalent_wavevectors": 4, "frequency_cm-1": 13, "speed_km_per_s": 2.5, "lifetime_ps": 56, "percent_of_heat": 2.1}, {"branch": 3, "at": "q = (1/15, 0, 1/9)", "equivalent_wavevectors": 8, "frequency_cm-1": 32, "speed_km_per_s": 4.2, "lifetime_ps": 11, "percent_of_heat": 2.1}, {"branch": 2, "at": "q = (1/15, 1/15, 1/9)", "equivalent_wavevectors": 8, "frequency_cm-1": 27, "speed_km_per_s": 2.9, "lifetime_ps": 19, "percent_of_heat": 1.6}, {"branch": 3, "at": "q = (2/15, 1/15, 1/9)", "equivalent_wavevectors": 16, "frequency_cm-1": 55, "speed_km_per_s": 3.9, "lifetime_ps": 5.8, "percent_of_heat": 1.4}, {"branch": 2, "at": "q = (1/15, 1/15, 0)", "equivalent_wavevectors": 4, "frequency_cm-1": 24, "speed_km_per_s": 3.1, "lifetime_ps": 27, "percent_of_heat": 1.4}, {"branch": 3, "at": "q = (0, 0, 1/9)", "equivalent_wavevectors": 2, "frequency_cm-1": 22, "speed_km_per_s": 4.0, "lifetime_ps": 26, "percent_of_heat": 1.3}], "heat_capacity_weighted_anharmonic_linewidth_percent_of_frequency": 3.1, "that_linewidth_without_four_phonon_scattering_percent": 1.5, "cubic_forces_at_classical_thermal_displacements_percent_of_harmonic": 29, "four_phonon_percent_of_heat_carrying_phonons_scattering": 18, "tunnelling_percent_of_conductivity": 6}, "ground_state": {"method": "r²SCAN", "program": "dft", "energy_above_hull_meV_per_atom": 0, "magnetic_order": "antiferromagnetic"}, "notes_on_the_results": {"notes": ["The conductivity would be 32% higher without four-phonon scattering, and 1% lower in the relaxation-time approximation.", "Our own correction for the longest sound waves, which phono3py's mesh samples poorly, gives 8% of the conductivity.", "The grains' walls are taken to scatter every phonon. The conductivity in grains includes 0.12 W/(m K) of tunnelling, which was calculated again with the walls' scattering added to the modes' widths. The values by axis within one grain include tunnelling.", "Tunnelling isn't calculated again for the mean values without four-phonon scattering and with one isotope of each element, but is held at 0.12 W/(m K).", "By the fitted force constants, the lowest optical mode at Γ is 110 cm⁻¹, moving the atoms mostly perpendicular to c, with 69% of its kinetic energy on As, 20% on Mn and 12% on Na; and the lowest mode of the waves that double the cell, at Z, is 39 cm⁻¹, moving the atoms mostly perpendicular to c, with 53% of its kinetic energy on As and 41% on Mn. Under 40 cm⁻¹ the fit can be off by tens of cm⁻¹, and can hide a weak instability. A mode can be low because its atoms are heavy, so these shares needn't show which atom is held most loosely.", "A separate calculation of its harmonic spectrum, by frozen waves, found no imaginary mode at its own wavevectors.", "The remaining notes are on the crystal's structure and ground state.", "Without a U, the gap in r²SCAN of a compound with moments on an open d shell can be several times too narrow."]}, "run_times": {"this_property": ["Drawing of randomly displaced supercells: 1 s on 4 vCPUs (AMD EPYC).", "r²SCAN single point, 82 runs (spin-polarised): from 8 s (30 atoms, 2×2×2 k-mesh) to 63 s (30 atoms, 3×3×3 k-mesh) on 16 vCPUs, summing to 19 min.", "r²SCAN single point, 30 runs (spin-polarised): from 17 s (18 atoms, 12 k-points) to 28 s (18 atoms, 18 k-points) on 4 vCPUs (AMD EPYC), summing to 11 min.", "PBEsol+U single point, 3 runs (6 atoms, spin-polarised): from 6 s (72 k-points) to 11 s (294 k-points) on 4 vCPUs (AMD EPYC), summing to 27 s.", "PBEsol+U relaxation, 2 runs (6 atoms, spin-polarised): 10 s (72 k-points, 5 steps) and 11 s (150 k-points, 4 steps) on 4 vCPUs (AMD EPYC).", "PBEsol+U single point with band energies, 2 runs (6 atoms, 294 k-points, spin-polarised): 10 s (bands at 3 k-points) and 18 s (bands at 108 k-points) on 4 vCPUs (AMD EPYC).", "PBEsol+U DFPT permittivity and Born charges with their ground state (6 atoms, 150 k-points, 847-point k-mesh for the density and further k-points of its own for the field's response, spin-polarised): 78 s on 16 vCPUs (AMD EPYC).", "phono3py and FourPhonon, phonon Boltzmann transport with three-phonon scattering and randomly sampled four-phonon processes, after a fit of force constants to given forces (6 atoms, 2,025 three-phonon q-points): 4.1 min on 16 vCPUs (Intel Xeon).", "Together these used 7.3 vCPU-hours."]}}